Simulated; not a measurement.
{"formula": "Cu2ZnO3", "space_group": "Pmmn", "property": "band gap", "method": {"name": "HSE06, without phonons or spin–orbit coupling", "program": "dft", "known_error": "In our tests on nine magnetic oxides of copper, HSE06's gap was always wider than the measured one, by 1.4 eV on average."}, "notes": ["Whether the gap is direct is judged in the zone of the magnetic cell, which is twice as large as the crystal's primitive cell and folds its bands.", "Excitations within a partly filled d shell can absorb light far below this gap.", "The remaining notes are on the crystal's structure and ground state.", "r²SCAN can choose the wrong magnetic order, or give one to a crystal that really has none."], "values": {"band_gap_eV": 3.33, "gap_type": "indirect", "least_direct_gap_eV": 3.67, "sizes_of_the_largest_moments_within_atomic_spheres_μB": {"Cu": 0.7, "O": 0.12}}, "structure": {"origin_choice": 2, "cell": {"a": 3.912, "b": 9.52, "c": 3.298}, "sites": [["Cu", "4e", 0.25, 0.5858, 0.1786], ["Zn", "2a", 0.25, 0.25, 0.3239], ["O", "2b", 0.25, 0.75, 0.5166], ["O", "4e", 0.25, 0.0916, 0.8876]], "relaxed_in": "r²SCAN", "starting_structure": "a calculated one from the Open Quantum Materials Database"}, "ground_state": {"method": "r²SCAN", "program": "dft", "energy_above_hull_meV_per_atom": 65, "band_gap_eV": 1.27, "magnetic_order": "antiferromagnetic"}, "run_times": {"this_property": ["HSE06 single point with band energies (24 atoms, 36 k-points, bands at 11 k-points, spin-polarised): 83 s on 16 vCPUs (AMD EPYC)."]}}